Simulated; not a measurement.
{"series": "Added H atoms in amorphous SnO₂", "what_changes": "the site", "about": "These values are gathered from the members' own records, and the series may have further members that aren't given here. A pair of members is compared in the methods that have both. The methods disagree on it if two put it in opposite orders, each by more than any stated margin, and it's otherwise too close to tell if one is within that margin. Signs are counted likewise. A percentage is null where the mean size is within the margin. Agreement between methods doesn't show that they're right.", "quantities": [{"quantity": "the level (+1/−1) from the conduction edge, in eV", "methods_and_checks": ["Plane-wave PAW DFT, in periodic amorphous cells of 52 to 72 metal atoms that a learned potential quenched and r²SCAN relaxed. r²SCAN found the structures, and the hybrids are single points there. DD-PBE0 has 1/ε∞ of exact exchange, and HISS is a double range-separated hybrid. \"HSE06, relaxed\" is no single point, but has each structure converged again in HSE06. At each charge DFT relaxed starting structures about the site, and for a full shell that stayed there a learned potential proposed more. The lowest form at the site was taken, which needn't be the lowest in the cell. Where hops were searched, it then settled, step by step, into any lower minimum that it reaches with its electrons kept, either over less than 0.2 eV or, if that minimum is no hop away, by a way no higher than its lowest hop. Values are for the settled form unless they say otherwise. H was searched throughout one sphere, of radius 3.5 Å about an O, so its forms lie at different places. At +1 it's a hydroxyl. At −1 it was searched as H⁻ on metal, and separately as a hydroxyl beside two electrons that metals trap within 4.2 Å of the H, and a level takes the lower of those in each method unless it says otherwise. That second search mostly began by drawing two metals together as the O between them made way, or by making room for a lone pair on any Sn, Sb or Ge. It had no learned potential, hops or settling, so how fast its form arises is unknown, and charge 0 wasn't started from it. A formation energy has the Fermi level at the conduction edge, counts O from ½O₂ and H from ½H₂ at rest, and has Kumagai and Oba's correction for a charge's images. A level (q/q′) is the Fermi level at which those charges tie. Levels are counted from the same method's conduction edge in the perfect cell, with its atoms at rest, so a negative one is in the gap and a positive one in the band. A site that has no such form, as one that traps nothing, has no value. A random sample of defects was repeated, across some tens of amorphous oxides of In or Sn with various other cations. From each method's conduction edge, 136 levels lay on average 0.53 eV higher in r²SCAN than in the RPA with G₀W₀'s edge, and 0.38 higher in HSE06 (20 and 14% of G₀W₀'s gap). DD-PBE0's and HISS's differed from the RPA's by 2 and 4% of it (root mean squares), though their gaps are 19 and 23% wider. None of those was a one-electron level, or that of a hydroxyl's own search. Shallow forms may ionise in a larger cell. Nothing that this method gives for defects in this film has been checked against measurements. Against six measured amorphous oxides with Sn or Mg, HSE06's gaps were on average 31% too narrow, and HISS's and DD-PBE0's 12 and 15% off (root mean squares). What follows is of the same method in oxides of In, Ga and Zn alone. We found no measured thermodynamic level or formation energy of this defect in an amorphous film, so those and their trends with composition are unchecked. r²SCAN and HSE06 make H a shallow donor in crystalline ZnO, In₂O₃ and β-Ga₂O₃, as H or muonium is observed to be, while DD-PBE0 and HISS put its (+1/−1) level 0.3 eV under β-Ga₂O₃'s conduction edge. In dense amorphous InGaZnO₄ each method makes the lowest H⁺ stabler than the lowest H⁻ up to the conduction edge, in all eight cells, and in HSE06 no neutral atom was stable at any of 58 sites, as measured carriers and muons imply. A hydroxyl beside two trapped electrons, which was searched after that check, is stabler than the cell's lowest H⁺ at the edge in one of them in DD-PBE0 and HISS, and in none in r²SCAN or HSE06. With no bar set, H⁻'s filled level there (at the 50 or so sites where it stood out from the valence band) was on average 27% shallower in HSE06 than a measured state that grows with H but may be OH's, and 3 to 6% deeper in HISS and DD-PBE0. Five of hydrogen's harmonic wavenumbers in crystalline ZnO and In₂O₃ were 5.3% from measured ones in r²SCAN (root mean square, with the stretches' anharmonicity taken out), which just misses our bar of 5%. HSE06's gap of amorphous InGaZnO₄ is 21% under measured ones, and DD-PBE0's and HISS's are 8 to 9% over."], "members": [{"member": "cell 1, site 103", "note": "Its trapped form is shallow in r²SCAN.", "r²SCAN": 1.07, "HSE06": 0.98, "DD-PBE0": 0.65, "HISS": 0.75, "HSE06, relaxed": 0.91}, {"member": "cell 1, site 122", "note": "Its trapped form is shallow in r²SCAN.", "r²SCAN": 1.27, "HSE06": 1.01, "DD-PBE0": 0.68, "HISS": 0.68}, {"member": "cell 1, site 63", "note": "Its trapped form is shallow in r²SCAN.", "r²SCAN": 1.02, "HSE06": 0.87, "DD-PBE0": 0.55, "HISS": 0.64, "HSE06, relaxed": 0.79}, {"member": "cell 2, site 149", "r²SCAN": 1.3, "HSE06": 1.1, "DD-PBE0": 0.76, "HISS": 0.75, "HSE06, relaxed": 1.06}, {"member": "cell 2, site 153", "r²SCAN": 0.8, "HSE06": 0.69, "DD-PBE0": 0.35, "HISS": 0.4, "HSE06, relaxed": 0.65}, {"member": "cell 2, site 63", "r²SCAN": 1.51, "HSE06": 1.44, "DD-PBE0": 1.1, "HISS": 1.22, "HSE06, relaxed": 1.38}, {"member": "cell 3, site 57", "note": "Its trapped form is shallow in r²SCAN.", "r²SCAN": 1.11, "DD-PBE0": 0.59, "HISS": 0.61, "HSE06, relaxed": 0.88}, {"member": "cell 3, site 63", "note": "Its trapped form is shallow in r²SCAN.", "r²SCAN": 1.0, "HSE06": 0.85, "DD-PBE0": 0.53, "HISS": 0.62, "HSE06, relaxed": 0.79}, {"member": "cell 3, site 96", "note": "Its trapped form is shallow in r²SCAN.", "r²SCAN": 0.87, "HSE06": 0.79, "DD-PBE0": 0.47, "HISS": 0.57, "HSE06, relaxed": 0.74}, {"member": "cell 4, site 154", "r²SCAN": 0.86, "HSE06": 0.69, "DD-PBE0": 0.35, "HISS": 0.29, "HSE06, relaxed": 0.63}, {"member": "cell 4, site 73", "r²SCAN": 0.73, "HSE06": 0.64, "DD-PBE0": 0.31, "HISS": 0.33, "HSE06, relaxed": 0.55}, {"member": "cell 4, site 80", "r²SCAN": 1.08, "HSE06": 0.94, "DD-PBE0": 0.61, "HISS": 0.63, "HSE06, relaxed": 0.88}, {"member": "cell 5, site 112", "r²SCAN": 0.87, "HSE06": 0.76, "DD-PBE0": 0.43, "HISS": 0.43, "HSE06, relaxed": 0.69}, {"member": "cell 5, site 87", "r²SCAN": 1.12, "HSE06": 0.94, "DD-PBE0": 0.59, "HISS": 0.53}, {"member": "cell 5, site 96", "note": "Its trapped form is shallow in r²SCAN.", "r²SCAN": 1.21, "HSE06": 1.19, "DD-PBE0": 0.87, "HISS": 1.03, "HSE06, relaxed": 1.08}, {"member": "cell 6, site 104", "note": "Its trapped form is shallow in r²SCAN.", "r²SCAN": 0.9, "HSE06": 0.91, "DD-PBE0": 0.58, "HISS": 0.78, "HSE06, relaxed": 0.86}, {"member": "cell 6, site 119", "r²SCAN": 0.74, "HSE06": 0.59, "DD-PBE0": 0.26, "HISS": 0.32, "HSE06, relaxed": 0.52}, {"member": "cell 6, site 133", "r²SCAN": 0.69, "HSE06": 0.48, "DD-PBE0": 0.13, "HISS": 0.07, "HSE06, relaxed": 0.41}]}, {"quantity": "the level (+1/−1) from the conduction edge once each charge has made the most downhill of its lowest few hops, if any, in eV", "methods_and_checks": ["Plane-wave PAW DFT, in periodic amorphous cells of 52 to 72 metal atoms that a learned potential quenched and r²SCAN relaxed. r²SCAN found the structures, and the hybrids are single points there. DD-PBE0 has 1/ε∞ of exact exchange, and HISS is a double range-separated hybrid. \"HSE06, relaxed\" is no single point, but has each structure converged again in HSE06. At each charge DFT relaxed starting structures about the site, and for a full shell that stayed there a learned potential proposed more. The lowest form at the site was taken, which needn't be the lowest in the cell. Where hops were searched, it then settled, step by step, into any lower minimum that it reaches with its electrons kept, either over less than 0.2 eV or, if that minimum is no hop away, by a way no higher than its lowest hop. Values are for the settled form unless they say otherwise. H was searched throughout one sphere, of radius 3.5 Å about an O, so its forms lie at different places. At +1 it's a hydroxyl. At −1 it was searched as H⁻ on metal, and separately as a hydroxyl beside two electrons that metals trap within 4.2 Å of the H, and a level takes the lower of those in each method unless it says otherwise. That second search mostly began by drawing two metals together as the O between them made way, or by making room for a lone pair on any Sn, Sb or Ge. It had no learned potential, hops or settling, so how fast its form arises is unknown, and charge 0 wasn't started from it. A formation energy has the Fermi level at the conduction edge, counts O from ½O₂ and H from ½H₂ at rest, and has Kumagai and Oba's correction for a charge's images. A level (q/q′) is the Fermi level at which those charges tie. Levels are counted from the same method's conduction edge in the perfect cell, with its atoms at rest, so a negative one is in the gap and a positive one in the band. A site that has no such form, as one that traps nothing, has no value. A random sample of defects was repeated, across some tens of amorphous oxides of In or Sn with various other cations. From each method's conduction edge, 136 levels lay on average 0.53 eV higher in r²SCAN than in the RPA with G₀W₀'s edge, and 0.38 higher in HSE06 (20 and 14% of G₀W₀'s gap). DD-PBE0's and HISS's differed from the RPA's by 2 and 4% of it (root mean squares), though their gaps are 19 and 23% wider. None of those was a one-electron level, or that of a hydroxyl's own search. Shallow forms may ionise in a larger cell. Nothing that this method gives for defects in this film has been checked against measurements. Against six measured amorphous oxides with Sn or Mg, HSE06's gaps were on average 31% too narrow, and HISS's and DD-PBE0's 12 and 15% off (root mean squares). What follows is of the same method in oxides of In, Ga and Zn alone. We found no measured thermodynamic level or formation energy of this defect in an amorphous film, so those and their trends with composition are unchecked. r²SCAN and HSE06 make H a shallow donor in crystalline ZnO, In₂O₃ and β-Ga₂O₃, as H or muonium is observed to be, while DD-PBE0 and HISS put its (+1/−1) level 0.3 eV under β-Ga₂O₃'s conduction edge. In dense amorphous InGaZnO₄ each method makes the lowest H⁺ stabler than the lowest H⁻ up to the conduction edge, in all eight cells, and in HSE06 no neutral atom was stable at any of 58 sites, as measured carriers and muons imply. A hydroxyl beside two trapped electrons, which was searched after that check, is stabler than the cell's lowest H⁺ at the edge in one of them in DD-PBE0 and HISS, and in none in r²SCAN or HSE06. With no bar set, H⁻'s filled level there (at the 50 or so sites where it stood out from the valence band) was on average 27% shallower in HSE06 than a measured state that grows with H but may be OH's, and 3 to 6% deeper in HISS and DD-PBE0. Five of hydrogen's harmonic wavenumbers in crystalline ZnO and In₂O₃ were 5.3% from measured ones in r²SCAN (root mean square, with the stretches' anharmonicity taken out), which just misses our bar of 5%. HSE06's gap of amorphous InGaZnO₄ is 21% under measured ones, and DD-PBE0's and HISS's are 8 to 9% over."], "members": [{"member": "cell 1, site 103", "note": "Its trapped form is shallow in r²SCAN.", "r²SCAN": 1.07, "HSE06": 0.96, "DD-PBE0": 0.63, "HISS": 0.68, "HSE06, relaxed": 0.91}, {"member": "cell 1, site 122", "note": "Its trapped form is shallow in r²SCAN.", "r²SCAN": 1.27, "HSE06": 1.01, "DD-PBE0": 0.68, "HISS": 0.68}, {"member": "cell 1, site 63", "note": "Its trapped form is shallow in r²SCAN.", "r²SCAN": 1.08, "HSE06": 0.9, "DD-PBE0": 0.57, "HISS": 0.62, "HSE06, relaxed": 0.81}, {"member": "cell 2, site 149", "r²SCAN": 1.3, "HSE06": 1.1, "DD-PBE0": 0.76, "HISS": 0.75, "HSE06, relaxed": 1.06}, {"member": "cell 2, site 153", "r²SCAN": 1.03, "HSE06": 0.93, "DD-PBE0": 0.6, "HISS": 0.66, "HSE06, relaxed": 0.9}, {"member": "cell 2, site 63", "r²SCAN": 1.59, "HSE06": 1.51, "HISS": 1.32, "HSE06, relaxed": 1.46}, {"member": "cell 3, site 57", "note": "Its trapped form is shallow in r²SCAN.", "r²SCAN": 1.11, "DD-PBE0": 0.59, "HISS": 0.61, "HSE06, relaxed": 0.88}, {"member": "cell 3, site 63", "note": "Its trapped form is shallow in r²SCAN.", "r²SCAN": 1.0, "HSE06": 0.85, "DD-PBE0": 0.53, "HISS": 0.62, "HSE06, relaxed": 0.79}, {"member": "cell 3, site 96", "note": "Its trapped form is shallow in r²SCAN.", "r²SCAN": 0.87, "HSE06": 0.79, "DD-PBE0": 0.47, "HISS": 0.57, "HSE06, relaxed": 0.74}, {"member": "cell 4, site 154", "r²SCAN": 0.86, "HSE06": 0.69, "DD-PBE0": 0.35, "HISS": 0.29, "HSE06, relaxed": 0.63}, {"member": "cell 4, site 73", "r²SCAN": 0.73, "HSE06": 0.64, "DD-PBE0": 0.31, "HISS": 0.33, "HSE06, relaxed": 0.55}, {"member": "cell 4, site 80", "r²SCAN": 1.08, "HSE06": 0.94, "DD-PBE0": 0.61, "HISS": 0.63, "HSE06, relaxed": 0.88}, {"member": "cell 5, site 112", "r²SCAN": 0.87, "HSE06": 0.76, "DD-PBE0": 0.43, "HISS": 0.43, "HSE06, relaxed": 0.69}, {"member": "cell 5, site 87", "r²SCAN": 1.12, "HSE06": 0.94, "DD-PBE0": 0.59, "HISS": 0.53}, {"member": "cell 5, site 96", "note": "Its trapped form is shallow in r²SCAN.", "r²SCAN": 1.21, "HSE06": 1.19, "DD-PBE0": 0.87, "HISS": 1.03, "HSE06, relaxed": 1.08}, {"member": "cell 6, site 104", "note": "Its trapped form is shallow in r²SCAN.", "r²SCAN": 0.9, "HSE06": 0.91, "DD-PBE0": 0.58, "HISS": 0.78, "HSE06, relaxed": 0.86}, {"member": "cell 6, site 119", "r²SCAN": 0.74, "HSE06": 0.59, "DD-PBE0": 0.26, "HISS": 0.32, "HSE06, relaxed": 0.52}, {"member": "cell 6, site 133", "r²SCAN": 0.41, "HSE06": 0.3, "DD-PBE0": -0.03, "HISS": 0.02, "HSE06, relaxed": 0.21}]}, {"quantity": "the formation energy at charge +1, in eV", "methods_and_checks": ["Plane-wave PAW DFT, in periodic amorphous cells of 52 to 72 metal atoms that a learned potential quenched and r²SCAN relaxed. r²SCAN found the structures, and the hybrids are single points there. DD-PBE0 has 1/ε∞ of exact exchange, and HISS is a double range-separated hybrid. \"HSE06, relaxed\" is no single point, but has each structure converged again in HSE06. At each charge DFT relaxed starting structures about the site, and for a full shell that stayed there a learned potential proposed more. The lowest form at the site was taken, which needn't be the lowest in the cell. Where hops were searched, it then settled, step by step, into any lower minimum that it reaches with its electrons kept, either over less than 0.2 eV or, if that minimum is no hop away, by a way no higher than its lowest hop. Values are for the settled form unless they say otherwise. H was searched throughout one sphere, of radius 3.5 Å about an O, so its forms lie at different places. At +1 it's a hydroxyl. At −1 it was searched as H⁻ on metal, and separately as a hydroxyl beside two electrons that metals trap within 4.2 Å of the H, and a level takes the lower of those in each method unless it says otherwise. That second search mostly began by drawing two metals together as the O between them made way, or by making room for a lone pair on any Sn, Sb or Ge. It had no learned potential, hops or settling, so how fast its form arises is unknown, and charge 0 wasn't started from it. A formation energy has the Fermi level at the conduction edge, counts O from ½O₂ and H from ½H₂ at rest, and has Kumagai and Oba's correction for a charge's images. A level (q/q′) is the Fermi level at which those charges tie. Levels are counted from the same method's conduction edge in the perfect cell, with its atoms at rest, so a negative one is in the gap and a positive one in the band. A site that has no such form, as one that traps nothing, has no value. A random sample of defects was repeated, across some tens of amorphous oxides of In or Sn with various other cations. From each method's conduction edge, 136 levels lay on average 0.53 eV higher in r²SCAN than in the RPA with G₀W₀'s edge, and 0.38 higher in HSE06 (20 and 14% of G₀W₀'s gap). DD-PBE0's and HISS's differed from the RPA's by 2 and 4% of it (root mean squares), though their gaps are 19 and 23% wider. None of those was a one-electron level, or that of a hydroxyl's own search. Shallow forms may ionise in a larger cell. Nothing that this method gives for defects in this film has been checked against measurements. Against six measured amorphous oxides with Sn or Mg, HSE06's gaps were on average 31% too narrow, and HISS's and DD-PBE0's 12 and 15% off (root mean squares). What follows is of the same method in oxides of In, Ga and Zn alone. We found no measured thermodynamic level or formation energy of this defect in an amorphous film, so those and their trends with composition are unchecked. r²SCAN and HSE06 make H a shallow donor in crystalline ZnO, In₂O₃ and β-Ga₂O₃, as H or muonium is observed to be, while DD-PBE0 and HISS put its (+1/−1) level 0.3 eV under β-Ga₂O₃'s conduction edge. In dense amorphous InGaZnO₄ each method makes the lowest H⁺ stabler than the lowest H⁻ up to the conduction edge, in all eight cells, and in HSE06 no neutral atom was stable at any of 58 sites, as measured carriers and muons imply. A hydroxyl beside two trapped electrons, which was searched after that check, is stabler than the cell's lowest H⁺ at the edge in one of them in DD-PBE0 and HISS, and in none in r²SCAN or HSE06. With no bar set, H⁻'s filled level there (at the 50 or so sites where it stood out from the valence band) was on average 27% shallower in HSE06 than a measured state that grows with H but may be OH's, and 3 to 6% deeper in HISS and DD-PBE0. Five of hydrogen's harmonic wavenumbers in crystalline ZnO and In₂O₃ were 5.3% from measured ones in r²SCAN (root mean square, with the stretches' anharmonicity taken out), which just misses our bar of 5%. HSE06's gap of amorphous InGaZnO₄ is 21% under measured ones, and DD-PBE0's and HISS's are 8 to 9% over."], "members": [{"member": "cell 1, site 103", "note": "Its own metals are Sn2.", "r²SCAN": -1.81, "HSE06": -1.73, "DD-PBE0": -1.39, "HISS": -1.41, "HSE06, relaxed": -1.66}, {"member": "cell 1, site 122", "note": "Its own metals are Sn2.", "r²SCAN": -1.94, "HSE06": -1.81, "DD-PBE0": -1.48, "HISS": -1.51, "HSE06, relaxed": -1.73}, {"member": "cell 1, site 63", "note": "Its own metals are Sn2.", "r²SCAN": -1.68, "HSE06": -1.59, "DD-PBE0": -1.27, "HISS": -1.34, "HSE06, relaxed": -1.51}, {"member": "cell 2, site 149", "note": "Its own metals are Sn3.", "r²SCAN": -1.32, "HSE06": -1.22, "DD-PBE0": -0.89, "HSE06, relaxed": -1.19}, {"member": "cell 2, site 153", "note": "Its own metals are Sn2.", "r²SCAN": -1.3, "HSE06": -1.27, "DD-PBE0": -0.94, "HISS": -1.01, "HSE06, relaxed": -1.24}, {"member": "cell 2, site 63", "note": "Its own metals are Sn2.", "r²SCAN": -1.78, "HSE06": -1.68, "DD-PBE0": -1.34, "HISS": -1.33, "HSE06, relaxed": -1.62}, {"member": "cell 3, site 57", "note": "Its own metals are Sn2.", "r²SCAN": -1.9, "HSE06": -1.82, "DD-PBE0": -1.49, "HISS": -1.54, "HSE06, relaxed": -1.78}, {"member": "cell 3, site 63", "note": "Its own metals are Sn2.", "r²SCAN": -1.47, "HSE06": -1.36, "DD-PBE0": -1.03, "HISS": -1.01, "HSE06, relaxed": -1.33}, {"member": "cell 3, site 96", "note": "Its own metals are Sn2.", "r²SCAN": -1.43, "HSE06": -1.42, "DD-PBE0": -1.09, "HISS": -1.13, "HSE06, relaxed": -1.38}, {"member": "cell 4, site 154", "note": "Its own metals are Sn2.", "r²SCAN": -1.4, "HSE06": -1.31, "DD-PBE0": -0.98, "HISS": -0.95, "HSE06, relaxed": -1.24}, {"member": "cell 4, site 73", "note": "Its own metals are Sn2.", "r²SCAN": -1.4, "HSE06": -1.26}, {"member": "cell 4, site 80", "note": "Its own metals are Sn2.", "r²SCAN": -2.02, "HSE06": -1.96, "DD-PBE0": -1.63, "HISS": -1.72, "HSE06, relaxed": -1.88}, {"member": "cell 5, site 112", "note": "Its own metals are Sn2.", "r²SCAN": -1.83, "HSE06": -1.74, "DD-PBE0": -1.4, "HISS": -1.36, "HSE06, relaxed": -1.64}, {"member": "cell 5, site 87", "note": "Its own metals are Sn2.", "r²SCAN": -1.6, "HSE06": -1.55, "DD-PBE0": -1.22, "HISS": -1.3, "HSE06, relaxed": -1.46}, {"member": "cell 5, site 96", "note": "Its own metals are Sn2.", "r²SCAN": -1.7, "HSE06": -1.62, "DD-PBE0": -1.29, "HISS": -1.33, "HSE06, relaxed": -1.54}, {"member": "cell 6, site 104", "note": "Its own metals are Sn2.", "r²SCAN": -1.94, "HSE06": -1.95, "DD-PBE0": -1.63, "HISS": -1.86, "HSE06, relaxed": -1.93}, {"member": "cell 6, site 119", "note": "Its own metals are Sn3.", "r²SCAN": -1.86, "HSE06": -1.68, "DD-PBE0": -1.34, "HISS": -1.36, "HSE06, relaxed": -1.6}, {"member": "cell 6, site 133", "note": "Its own metals are Sn3.", "r²SCAN": -1.04, "HSE06": -0.9, "DD-PBE0": -0.56, "HISS": -0.51, "HSE06, relaxed": -0.83}]}, {"quantity": "the formation energy at charge −1, in eV", "methods_and_checks": ["Plane-wave PAW DFT, in periodic amorphous cells of 52 to 72 metal atoms that a learned potential quenched and r²SCAN relaxed. r²SCAN found the structures, and the hybrids are single points there. DD-PBE0 has 1/ε∞ of exact exchange, and HISS is a double range-separated hybrid. \"HSE06, relaxed\" is no single point, but has each structure converged again in HSE06. At each charge DFT relaxed starting structures about the site, and for a full shell that stayed there a learned potential proposed more. The lowest form at the site was taken, which needn't be the lowest in the cell. Where hops were searched, it then settled, step by step, into any lower minimum that it reaches with its electrons kept, either over less than 0.2 eV or, if that minimum is no hop away, by a way no higher than its lowest hop. Values are for the settled form unless they say otherwise. H was searched throughout one sphere, of radius 3.5 Å about an O, so its forms lie at different places. At +1 it's a hydroxyl. At −1 it was searched as H⁻ on metal, and separately as a hydroxyl beside two electrons that metals trap within 4.2 Å of the H, and a level takes the lower of those in each method unless it says otherwise. That second search mostly began by drawing two metals together as the O between them made way, or by making room for a lone pair on any Sn, Sb or Ge. It had no learned potential, hops or settling, so how fast its form arises is unknown, and charge 0 wasn't started from it. A formation energy has the Fermi level at the conduction edge, counts O from ½O₂ and H from ½H₂ at rest, and has Kumagai and Oba's correction for a charge's images. A level (q/q′) is the Fermi level at which those charges tie. Levels are counted from the same method's conduction edge in the perfect cell, with its atoms at rest, so a negative one is in the gap and a positive one in the band. A site that has no such form, as one that traps nothing, has no value. A random sample of defects was repeated, across some tens of amorphous oxides of In or Sn with various other cations. From each method's conduction edge, 136 levels lay on average 0.53 eV higher in r²SCAN than in the RPA with G₀W₀'s edge, and 0.38 higher in HSE06 (20 and 14% of G₀W₀'s gap). DD-PBE0's and HISS's differed from the RPA's by 2 and 4% of it (root mean squares), though their gaps are 19 and 23% wider. None of those was a one-electron level, or that of a hydroxyl's own search. Shallow forms may ionise in a larger cell. Nothing that this method gives for defects in this film has been checked against measurements. Against six measured amorphous oxides with Sn or Mg, HSE06's gaps were on average 31% too narrow, and HISS's and DD-PBE0's 12 and 15% off (root mean squares). What follows is of the same method in oxides of In, Ga and Zn alone. We found no measured thermodynamic level or formation energy of this defect in an amorphous film, so those and their trends with composition are unchecked. r²SCAN and HSE06 make H a shallow donor in crystalline ZnO, In₂O₃ and β-Ga₂O₃, as H or muonium is observed to be, while DD-PBE0 and HISS put its (+1/−1) level 0.3 eV under β-Ga₂O₃'s conduction edge. In dense amorphous InGaZnO₄ each method makes the lowest H⁺ stabler than the lowest H⁻ up to the conduction edge, in all eight cells, and in HSE06 no neutral atom was stable at any of 58 sites, as measured carriers and muons imply. A hydroxyl beside two trapped electrons, which was searched after that check, is stabler than the cell's lowest H⁺ at the edge in one of them in DD-PBE0 and HISS, and in none in r²SCAN or HSE06. With no bar set, H⁻'s filled level there (at the 50 or so sites where it stood out from the valence band) was on average 27% shallower in HSE06 than a measured state that grows with H but may be OH's, and 3 to 6% deeper in HISS and DD-PBE0. Five of hydrogen's harmonic wavenumbers in crystalline ZnO and In₂O₃ were 5.3% from measured ones in r²SCAN (root mean square, with the stretches' anharmonicity taken out), which just misses our bar of 5%. HSE06's gap of amorphous InGaZnO₄ is 21% under measured ones, and DD-PBE0's and HISS's are 8 to 9% over."], "members": [{"member": "cell 1, site 103", "note": "Its trapped form is shallow in r²SCAN.", "r²SCAN": 0.34, "HSE06": 0.24, "DD-PBE0": -0.09, "HISS": 0.09, "HSE06, relaxed": 0.17}, {"member": "cell 1, site 122", "note": "Its trapped form is shallow in r²SCAN.", "r²SCAN": 0.6, "HSE06": 0.2, "DD-PBE0": -0.13, "HISS": -0.15}, {"member": "cell 1, site 63", "note": "Its trapped form is shallow in r²SCAN.", "r²SCAN": 0.36, "HSE06": 0.15, "DD-PBE0": -0.17, "HISS": -0.06, "HSE06, relaxed": 0.06}, {"member": "cell 2, site 149", "r²SCAN": 1.28, "HSE06": 0.98, "DD-PBE0": 0.63, "HISS": 0.57, "HSE06, relaxed": 0.93}, {"member": "cell 2, site 153", "r²SCAN": 0.29, "HSE06": 0.11, "DD-PBE0": -0.24, "HISS": -0.2, "HSE06, relaxed": 0.07}, {"member": "cell 2, site 63", "r²SCAN": 1.24, "HSE06": 1.2, "DD-PBE0": 0.87, "HISS": 1.11, "HSE06, relaxed": 1.14}, {"member": "cell 3, site 57", "note": "Its trapped form is shallow in r²SCAN.", "r²SCAN": 0.32, "HSE06": 0.03, "DD-PBE0": -0.31, "HISS": -0.32, "HSE06, relaxed": -0.02}, {"member": "cell 3, site 63", "note": "Its trapped form is shallow in r²SCAN.", "r²SCAN": 0.52, "HSE06": 0.34, "DD-PBE0": 0.03, "HISS": 0.23, "HSE06, relaxed": 0.26}, {"member": "cell 3, site 96", "note": "Its trapped form is shallow in r²SCAN.", "r²SCAN": 0.3, "HSE06": 0.17, "DD-PBE0": -0.15, "HISS": 0.02, "HSE06, relaxed": 0.1}, {"member": "cell 4, site 154", "r²SCAN": 0.32, "HSE06": 0.07, "DD-PBE0": -0.27, "HISS": -0.38, "HSE06, relaxed": 0.02}, {"member": "cell 4, site 73", "r²SCAN": 0.06, "HSE06": 0.03, "DD-PBE0": -0.3, "HISS": -0.17, "HSE06, relaxed": -0.09}, {"member": "cell 4, site 80", "r²SCAN": 0.14, "HSE06": -0.07, "DD-PBE0": -0.41, "HISS": -0.46, "HSE06, relaxed": -0.11}, {"member": "cell 5, site 112", "r²SCAN": -0.09, "HSE06": -0.21, "DD-PBE0": -0.55, "HISS": -0.51, "HSE06, relaxed": -0.26}, {"member": "cell 5, site 87", "r²SCAN": 0.64, "HSE06": 0.32, "DD-PBE0": -0.03, "HISS": -0.24}, {"member": "cell 5, site 96", "note": "Its trapped form is shallow in r²SCAN.", "r²SCAN": 0.72, "HSE06": 0.75, "DD-PBE0": 0.45, "HISS": 0.73, "HSE06, relaxed": 0.62}, {"member": "cell 6, site 104", "note": "Its trapped form is shallow in r²SCAN.", "r²SCAN": -0.13, "HSE06": -0.13, "DD-PBE0": -0.46, "HISS": -0.3, "HSE06, relaxed": -0.21}, {"member": "cell 6, site 119", "r²SCAN": -0.38, "HSE06": -0.49, "DD-PBE0": -0.82, "HISS": -0.72, "HSE06, relaxed": -0.56}, {"member": "cell 6, site 133", "r²SCAN": 0.34, "HSE06": 0.05, "DD-PBE0": -0.29, "HISS": -0.38, "HSE06, relaxed": 0.0}], "agreement": {"margin": 0.05, "all methods": {"on_each_member's_sign": {"agree": 6, "disagree": 11, "too_close_to_tell": 1}, "on_each_pair's_order": {"agree": 106, "disagree": 19, "too_close_to_tell": 28}}, "HSE06 against r²SCAN": {"on_each_member's_sign": {"agree": 14, "disagree": 1, "too_close_to_tell": 3}, "on_each_pair's_order": {"agree": 120, "disagree": 2, "too_close_to_tell": 31}, "mean_difference": -0.174, "mean_absolute_difference_as_percent_of_the_mean_size": 39.5, "mean_absolute_difference_in_changes_between_members_as_percent_of_their_mean_size": 30.3}, "DD-PBE0 against r²SCAN": {"on_each_member's_sign": {"agree": 6, "disagree": 10, "too_close_to_tell": 2}, "on_each_pair's_order": {"agree": 120, "disagree": 3, "too_close_to_tell": 30}, "mean_difference": -0.506, "mean_absolute_difference_as_percent_of_the_mean_size": 112.9, "mean_absolute_difference_in_changes_between_members_as_percent_of_their_mean_size": 32.2}, "HISS against r²SCAN": {"on_each_member's_sign": {"agree": 8, "disagree": 9, "too_close_to_tell": 1}, "on_each_pair's_order": {"agree": 107, "disagree": 18, "too_close_to_tell": 28}, "mean_difference": -0.445, "mean_absolute_difference_as_percent_of_the_mean_size": 99.5, "mean_absolute_difference_in_changes_between_members_as_percent_of_their_mean_size": 63.3}, "HSE06, relaxed against r²SCAN": {"on_each_member's_sign": {"agree": 11, "disagree": 2, "too_close_to_tell": 3}, "on_each_pair's_order": {"agree": 96, "disagree": 0, "too_close_to_tell": 24}, "mean_difference": -0.219, "mean_absolute_difference_as_percent_of_the_mean_size": 51.4, "mean_absolute_difference_in_changes_between_members_as_percent_of_their_mean_size": 22.1}}}, {"quantity": "the level (+1/−1) from the conduction edge with H⁻ alone at −1, in eV", "methods_and_checks": ["Plane-wave PAW DFT, in periodic amorphous cells of 52 to 72 metal atoms that a learned potential quenched and r²SCAN relaxed. r²SCAN found the structures, and the hybrids are single points there. DD-PBE0 has 1/ε∞ of exact exchange, and HISS is a double range-separated hybrid. \"HSE06, relaxed\" is no single point, but has each structure converged again in HSE06. At each charge DFT relaxed starting structures about the site, and for a full shell that stayed there a learned potential proposed more. The lowest form at the site was taken, which needn't be the lowest in the cell. Where hops were searched, it then settled, step by step, into any lower minimum that it reaches with its electrons kept, either over less than 0.2 eV or, if that minimum is no hop away, by a way no higher than its lowest hop. Values are for the settled form unless they say otherwise. H was searched throughout one sphere, of radius 3.5 Å about an O, so its forms lie at different places. At +1 it's a hydroxyl. At −1 it was searched as H⁻ on metal, and separately as a hydroxyl beside two electrons that metals trap within 4.2 Å of the H, and a level takes the lower of those in each method unless it says otherwise. That second search mostly began by drawing two metals together as the O between them made way, or by making room for a lone pair on any Sn, Sb or Ge. It had no learned potential, hops or settling, so how fast its form arises is unknown, and charge 0 wasn't started from it. A formation energy has the Fermi level at the conduction edge, counts O from ½O₂ and H from ½H₂ at rest, and has Kumagai and Oba's correction for a charge's images. A level (q/q′) is the Fermi level at which those charges tie. Levels are counted from the same method's conduction edge in the perfect cell, with its atoms at rest, so a negative one is in the gap and a positive one in the band. A site that has no such form, as one that traps nothing, has no value. A random sample of defects was repeated, across some tens of amorphous oxides of In or Sn with various other cations. From each method's conduction edge, 136 levels lay on average 0.53 eV higher in r²SCAN than in the RPA with G₀W₀'s edge, and 0.38 higher in HSE06 (20 and 14% of G₀W₀'s gap). DD-PBE0's and HISS's differed from the RPA's by 2 and 4% of it (root mean squares), though their gaps are 19 and 23% wider. None of those was a one-electron level, or that of a hydroxyl's own search. Shallow forms may ionise in a larger cell. Nothing that this method gives for defects in this film has been checked against measurements. Against six measured amorphous oxides with Sn or Mg, HSE06's gaps were on average 31% too narrow, and HISS's and DD-PBE0's 12 and 15% off (root mean squares). What follows is of the same method in oxides of In, Ga and Zn alone. We found no measured thermodynamic level or formation energy of this defect in an amorphous film, so those and their trends with composition are unchecked. r²SCAN and HSE06 make H a shallow donor in crystalline ZnO, In₂O₃ and β-Ga₂O₃, as H or muonium is observed to be, while DD-PBE0 and HISS put its (+1/−1) level 0.3 eV under β-Ga₂O₃'s conduction edge. In dense amorphous InGaZnO₄ each method makes the lowest H⁺ stabler than the lowest H⁻ up to the conduction edge, in all eight cells, and in HSE06 no neutral atom was stable at any of 58 sites, as measured carriers and muons imply. A hydroxyl beside two trapped electrons, which was searched after that check, is stabler than the cell's lowest H⁺ at the edge in one of them in DD-PBE0 and HISS, and in none in r²SCAN or HSE06. With no bar set, H⁻'s filled level there (at the 50 or so sites where it stood out from the valence band) was on average 27% shallower in HSE06 than a measured state that grows with H but may be OH's, and 3 to 6% deeper in HISS and DD-PBE0. Five of hydrogen's harmonic wavenumbers in crystalline ZnO and In₂O₃ were 5.3% from measured ones in r²SCAN (root mean square, with the stretches' anharmonicity taken out), which just misses our bar of 5%. HSE06's gap of amorphous InGaZnO₄ is 21% under measured ones, and DD-PBE0's and HISS's are 8 to 9% over."], "members": [{"member": "cell 1, site 103", "r²SCAN": 1.58, "HSE06": 1.51, "DD-PBE0": 1.16, "HISS": 1.16, "HSE06, relaxed": 1.45}, {"member": "cell 1, site 122", "r²SCAN": 1.61, "HSE06": 1.47, "DD-PBE0": 1.13, "HISS": 1.08, "HSE06, relaxed": 1.4}, {"member": "cell 2, site 149", "r²SCAN": 1.96, "HSE06": 1.85, "DD-PBE0": 1.51, "HISS": 1.52, "HSE06, relaxed": 1.81}, {"member": "cell 2, site 153", "r²SCAN": 1.43, "HSE06": 1.36, "DD-PBE0": 1.02, "HISS": 1.01, "HSE06, relaxed": 1.31}, {"member": "cell 2, site 63", "r²SCAN": 2.04, "HSE06": 1.96, "DD-PBE0": 1.62, "HISS": 1.64, "HSE06, relaxed": 1.91}, {"member": "cell 3, site 57", "r²SCAN": 1.71, "HSE06": 1.6, "DD-PBE0": 1.26, "HISS": 1.27, "HSE06, relaxed": 1.57}, {"member": "cell 3, site 63", "r²SCAN": 1.97, "HSE06": 1.87, "DD-PBE0": 1.53, "HISS": 1.52, "HSE06, relaxed": 1.83}, {"member": "cell 3, site 96", "r²SCAN": 1.38, "HSE06": 1.35, "DD-PBE0": 1.01, "HISS": 1.03, "HSE06, relaxed": 1.32}, {"member": "cell 4, site 154", "r²SCAN": 1.52, "HSE06": 1.43, "DD-PBE0": 1.08, "HISS": 1.05, "HSE06, relaxed": 1.34}, {"member": "cell 4, site 73", "r²SCAN": 1.9, "HSE06": 1.74, "DD-PBE0": 1.4, "HISS": 1.34, "HSE06, relaxed": 1.68}, {"member": "cell 4, site 80", "r²SCAN": 1.87, "HSE06": 1.76, "DD-PBE0": 1.42, "HISS": 1.41, "HSE06, relaxed": 1.69}, {"member": "cell 5, site 87", "r²SCAN": 1.89, "HSE06": 1.87, "DD-PBE0": 1.53, "HISS": 1.6, "HSE06, relaxed": 1.79}, {"member": "cell 5, site 96", "r²SCAN": 1.61, "HSE06": 1.53, "DD-PBE0": 1.19, "HISS": 1.21, "HSE06, relaxed": 1.46}, {"member": "cell 6, site 104", "r²SCAN": 1.29, "HSE06": 1.27, "DD-PBE0": 0.93, "HISS": 0.96, "HSE06, relaxed": 1.22}, {"member": "cell 6, site 133", "r²SCAN": 0.94, "HSE06": 0.85, "DD-PBE0": 0.51, "HISS": 0.48, "HSE06, relaxed": 0.77}], "agreement": {"margin": 0.05, "all methods": {"on_each_member's_sign": {"agree": 15, "disagree": 0}, "on_each_pair's_order": {"agree": 89, "disagree": 2, "too_close_to_tell": 14}}, "HSE06 against r²SCAN": {"on_each_member's_sign": {"agree": 15, "disagree": 0}, "on_each_pair's_order": {"agree": 94, "disagree": 0, "too_close_to_tell": 11}, "mean_difference": -0.0853, "mean_absolute_difference_as_percent_of_the_mean_size": 5.2, "mean_absolute_difference_in_changes_between_members_as_percent_of_their_mean_size": 13.2}, "DD-PBE0 against r²SCAN": {"on_each_member's_sign": {"agree": 15, "disagree": 0}, "on_each_pair's_order": {"agree": 94, "disagree": 0, "too_close_to_tell": 11}, "mean_difference": -0.427, "mean_absolute_difference_as_percent_of_the_mean_size": 25.9, "mean_absolute_difference_in_changes_between_members_as_percent_of_their_mean_size": 13.1}, "HISS against r²SCAN": {"on_each_member's_sign": {"agree": 15, "disagree": 0}, "on_each_pair's_order": {"agree": 89, "disagree": 2, "too_close_to_tell": 14}, "mean_difference": -0.428, "mean_absolute_difference_as_percent_of_the_mean_size": 26.0, "mean_absolute_difference_in_changes_between_members_as_percent_of_their_mean_size": 22.8}, "HSE06, relaxed against r²SCAN": {"on_each_member's_sign": {"agree": 15, "disagree": 0}, "on_each_pair's_order": {"agree": 93, "disagree": 0, "too_close_to_tell": 12}, "mean_difference": -0.143, "mean_absolute_difference_as_percent_of_the_mean_size": 8.7, "mean_absolute_difference_in_changes_between_members_as_percent_of_their_mean_size": 15.1}}}, {"quantity": "the formation energy at charge −1 with H⁻ alone, in eV", "methods_and_checks": ["Plane-wave PAW DFT, in periodic amorphous cells of 52 to 72 metal atoms that a learned potential quenched and r²SCAN relaxed. r²SCAN found the structures, and the hybrids are single points there. DD-PBE0 has 1/ε∞ of exact exchange, and HISS is a double range-separated hybrid. \"HSE06, relaxed\" is no single point, but has each structure converged again in HSE06. At each charge DFT relaxed starting structures about the site, and for a full shell that stayed there a learned potential proposed more. The lowest form at the site was taken, which needn't be the lowest in the cell. Where hops were searched, it then settled, step by step, into any lower minimum that it reaches with its electrons kept, either over less than 0.2 eV or, if that minimum is no hop away, by a way no higher than its lowest hop. Values are for the settled form unless they say otherwise. H was searched throughout one sphere, of radius 3.5 Å about an O, so its forms lie at different places. At +1 it's a hydroxyl. At −1 it was searched as H⁻ on metal, and separately as a hydroxyl beside two electrons that metals trap within 4.2 Å of the H, and a level takes the lower of those in each method unless it says otherwise. That second search mostly began by drawing two metals together as the O between them made way, or by making room for a lone pair on any Sn, Sb or Ge. It had no learned potential, hops or settling, so how fast its form arises is unknown, and charge 0 wasn't started from it. A formation energy has the Fermi level at the conduction edge, counts O from ½O₂ and H from ½H₂ at rest, and has Kumagai and Oba's correction for a charge's images. A level (q/q′) is the Fermi level at which those charges tie. Levels are counted from the same method's conduction edge in the perfect cell, with its atoms at rest, so a negative one is in the gap and a positive one in the band. A site that has no such form, as one that traps nothing, has no value. A random sample of defects was repeated, across some tens of amorphous oxides of In or Sn with various other cations. From each method's conduction edge, 136 levels lay on average 0.53 eV higher in r²SCAN than in the RPA with G₀W₀'s edge, and 0.38 higher in HSE06 (20 and 14% of G₀W₀'s gap). DD-PBE0's and HISS's differed from the RPA's by 2 and 4% of it (root mean squares), though their gaps are 19 and 23% wider. None of those was a one-electron level, or that of a hydroxyl's own search. Shallow forms may ionise in a larger cell. Nothing that this method gives for defects in this film has been checked against measurements. Against six measured amorphous oxides with Sn or Mg, HSE06's gaps were on average 31% too narrow, and HISS's and DD-PBE0's 12 and 15% off (root mean squares). What follows is of the same method in oxides of In, Ga and Zn alone. We found no measured thermodynamic level or formation energy of this defect in an amorphous film, so those and their trends with composition are unchecked. r²SCAN and HSE06 make H a shallow donor in crystalline ZnO, In₂O₃ and β-Ga₂O₃, as H or muonium is observed to be, while DD-PBE0 and HISS put its (+1/−1) level 0.3 eV under β-Ga₂O₃'s conduction edge. In dense amorphous InGaZnO₄ each method makes the lowest H⁺ stabler than the lowest H⁻ up to the conduction edge, in all eight cells, and in HSE06 no neutral atom was stable at any of 58 sites, as measured carriers and muons imply. A hydroxyl beside two trapped electrons, which was searched after that check, is stabler than the cell's lowest H⁺ at the edge in one of them in DD-PBE0 and HISS, and in none in r²SCAN or HSE06. With no bar set, H⁻'s filled level there (at the 50 or so sites where it stood out from the valence band) was on average 27% shallower in HSE06 than a measured state that grows with H but may be OH's, and 3 to 6% deeper in HISS and DD-PBE0. Five of hydrogen's harmonic wavenumbers in crystalline ZnO and In₂O₃ were 5.3% from measured ones in r²SCAN (root mean square, with the stretches' anharmonicity taken out), which just misses our bar of 5%. HSE06's gap of amorphous InGaZnO₄ is 21% under measured ones, and DD-PBE0's and HISS's are 8 to 9% over."], "members": [{"member": "cell 1, site 103", "note": "Its own metals are Sn.", "r²SCAN": 1.35, "HSE06": 1.29, "DD-PBE0": 0.94, "HISS": 0.9, "HSE06, relaxed": 1.23}, {"member": "cell 1, site 122", "note": "Its own metals are Sn.", "r²SCAN": 1.28, "HSE06": 1.13, "DD-PBE0": 0.78, "HISS": 0.65, "HSE06, relaxed": 1.07}, {"member": "cell 2, site 149", "note": "Its own metals are Sn.", "r²SCAN": 2.6, "HSE06": 2.48, "DD-PBE0": 2.13, "HISS": 2.12, "HSE06, relaxed": 2.42}, {"member": "cell 2, site 153", "note": "Its own metals are Sn2.", "r²SCAN": 1.56, "HSE06": 1.45, "DD-PBE0": 1.1, "HISS": 1.02, "HSE06, relaxed": 1.38}, {"member": "cell 2, site 63", "note": "Its own metals are Sn.", "r²SCAN": 2.3, "HSE06": 2.24, "DD-PBE0": 1.9, "HISS": 1.95, "HSE06, relaxed": 2.19}, {"member": "cell 3, site 57", "note": "Its own metals are Sn.", "r²SCAN": 1.51, "HSE06": 1.39, "DD-PBE0": 1.04, "HISS": 1.0, "HSE06, relaxed": 1.35}, {"member": "cell 3, site 63", "note": "Its own metals are Sn2.", "r²SCAN": 2.47, "HSE06": 2.37, "DD-PBE0": 2.03, "HISS": 2.04, "HSE06, relaxed": 2.33}, {"member": "cell 3, site 96", "note": "Its own metals are Sn.", "r²SCAN": 1.32, "HSE06": 1.28, "DD-PBE0": 0.94, "HISS": 0.94, "HSE06, relaxed": 1.25}, {"member": "cell 4, site 154", "note": "Its own metals are Sn.", "r²SCAN": 1.65, "HSE06": 1.54, "DD-PBE0": 1.19, "HISS": 1.14, "HSE06, relaxed": 1.44}, {"member": "cell 4, site 73", "note": "Its own metals are Sn.", "r²SCAN": 2.39, "HSE06": 2.23, "DD-PBE0": 1.88, "HISS": 1.85, "HSE06, relaxed": 2.17}, {"member": "cell 4, site 80", "note": "Its own metals are Sn.", "r²SCAN": 1.72, "HSE06": 1.56, "DD-PBE0": 1.21, "HISS": 1.1, "HSE06, relaxed": 1.51}, {"member": "cell 5, site 87", "note": "Its own metals are Sn.", "r²SCAN": 2.19, "HSE06": 2.19, "DD-PBE0": 1.84, "HISS": 1.9, "HSE06, relaxed": 2.13}, {"member": "cell 5, site 96", "note": "Its own metals are Sn.", "r²SCAN": 1.53, "HSE06": 1.44, "DD-PBE0": 1.09, "HISS": 1.08, "HSE06, relaxed": 1.37}, {"member": "cell 6, site 104", "note": "Its own metals are Sn2.", "r²SCAN": 0.65, "HSE06": 0.59, "DD-PBE0": 0.23, "HISS": 0.07, "HSE06, relaxed": 0.52}, {"member": "cell 6, site 133", "note": "Its own metals are Sn.", "r²SCAN": 0.85, "HSE06": 0.81, "DD-PBE0": 0.46, "HISS": 0.44, "HSE06, relaxed": 0.72}], "agreement": {"margin": 0.05, "all methods": {"on_each_member's_sign": {"agree": 15, "disagree": 0}, "on_each_pair's_order": {"agree": 95, "disagree": 1, "too_close_to_tell": 9}}, "HSE06 against r²SCAN": {"on_each_member's_sign": {"agree": 15, "disagree": 0}, "on_each_pair's_order": {"agree": 96, "disagree": 0, "too_close_to_tell": 9}, "mean_difference": -0.092, "mean_absolute_difference_as_percent_of_the_mean_size": 5.4, "mean_absolute_difference_in_changes_between_members_as_percent_of_their_mean_size": 8.2}, "DD-PBE0 against r²SCAN": {"on_each_member's_sign": {"agree": 15, "disagree": 0}, "on_each_pair's_order": {"agree": 97, "disagree": 0, "too_close_to_tell": 8}, "mean_difference": -0.441, "mean_absolute_difference_as_percent_of_the_mean_size": 26.1, "mean_absolute_difference_in_changes_between_members_as_percent_of_their_mean_size": 8.4}, "HISS against r²SCAN": {"on_each_member's_sign": {"agree": 15, "disagree": 0}, "on_each_pair's_order": {"agree": 95, "disagree": 1, "too_close_to_tell": 9}, "mean_difference": -0.478, "mean_absolute_difference_as_percent_of_the_mean_size": 28.3, "mean_absolute_difference_in_changes_between_members_as_percent_of_their_mean_size": 16.8}, "HSE06, relaxed against r²SCAN": {"on_each_member's_sign": {"agree": 15, "disagree": 0}, "on_each_pair's_order": {"agree": 98, "disagree": 0, "too_close_to_tell": 7}, "mean_difference": -0.153, "mean_absolute_difference_as_percent_of_the_mean_size": 9.0, "mean_absolute_difference_in_changes_between_members_as_percent_of_their_mean_size": 8.6}}}, {"quantity": "the energy at charge −1 of the hydroxyl beside trapped electrons, over H⁻'s, in eV", "methods_and_checks": ["Plane-wave PAW DFT, in periodic amorphous cells of 52 to 72 metal atoms that a learned potential quenched and r²SCAN relaxed. r²SCAN found the structures, and the hybrids are single points there. DD-PBE0 has 1/ε∞ of exact exchange, and HISS is a double range-separated hybrid. \"HSE06, relaxed\" is no single point, but has each structure converged again in HSE06. At each charge DFT relaxed starting structures about the site, and for a full shell that stayed there a learned potential proposed more. The lowest form at the site was taken, which needn't be the lowest in the cell. Where hops were searched, it then settled, step by step, into any lower minimum that it reaches with its electrons kept, either over less than 0.2 eV or, if that minimum is no hop away, by a way no higher than its lowest hop. Values are for the settled form unless they say otherwise. H was searched throughout one sphere, of radius 3.5 Å about an O, so its forms lie at different places. At +1 it's a hydroxyl. At −1 it was searched as H⁻ on metal, and separately as a hydroxyl beside two electrons that metals trap within 4.2 Å of the H, and a level takes the lower of those in each method unless it says otherwise. That second search mostly began by drawing two metals together as the O between them made way, or by making room for a lone pair on any Sn, Sb or Ge. It had no learned potential, hops or settling, so how fast its form arises is unknown, and charge 0 wasn't started from it. A formation energy has the Fermi level at the conduction edge, counts O from ½O₂ and H from ½H₂ at rest, and has Kumagai and Oba's correction for a charge's images. A level (q/q′) is the Fermi level at which those charges tie. Levels are counted from the same method's conduction edge in the perfect cell, with its atoms at rest, so a negative one is in the gap and a positive one in the band. A site that has no such form, as one that traps nothing, has no value. A random sample of defects was repeated, across some tens of amorphous oxides of In or Sn with various other cations. From each method's conduction edge, 136 levels lay on average 0.53 eV higher in r²SCAN than in the RPA with G₀W₀'s edge, and 0.38 higher in HSE06 (20 and 14% of G₀W₀'s gap). DD-PBE0's and HISS's differed from the RPA's by 2 and 4% of it (root mean squares), though their gaps are 19 and 23% wider. None of those was a one-electron level, or that of a hydroxyl's own search. Shallow forms may ionise in a larger cell. Nothing that this method gives for defects in this film has been checked against measurements. Against six measured amorphous oxides with Sn or Mg, HSE06's gaps were on average 31% too narrow, and HISS's and DD-PBE0's 12 and 15% off (root mean squares). What follows is of the same method in oxides of In, Ga and Zn alone. We found no measured thermodynamic level or formation energy of this defect in an amorphous film, so those and their trends with composition are unchecked. r²SCAN and HSE06 make H a shallow donor in crystalline ZnO, In₂O₃ and β-Ga₂O₃, as H or muonium is observed to be, while DD-PBE0 and HISS put its (+1/−1) level 0.3 eV under β-Ga₂O₃'s conduction edge. In dense amorphous InGaZnO₄ each method makes the lowest H⁺ stabler than the lowest H⁻ up to the conduction edge, in all eight cells, and in HSE06 no neutral atom was stable at any of 58 sites, as measured carriers and muons imply. A hydroxyl beside two trapped electrons, which was searched after that check, is stabler than the cell's lowest H⁺ at the edge in one of them in DD-PBE0 and HISS, and in none in r²SCAN or HSE06. With no bar set, H⁻'s filled level there (at the 50 or so sites where it stood out from the valence band) was on average 27% shallower in HSE06 than a measured state that grows with H but may be OH's, and 3 to 6% deeper in HISS and DD-PBE0. Five of hydrogen's harmonic wavenumbers in crystalline ZnO and In₂O₃ were 5.3% from measured ones in r²SCAN (root mean square, with the stretches' anharmonicity taken out), which just misses our bar of 5%. HSE06's gap of amorphous InGaZnO₄ is 21% under measured ones, and DD-PBE0's and HISS's are 8 to 9% over."], "members": [{"member": "cell 1, site 103", "note": "Its trapped form is shallow in r²SCAN.", "r²SCAN": -1.01, "HSE06": -1.05, "DD-PBE0": -1.03, "HISS": -0.81, "HSE06, relaxed": -1.06}, {"member": "cell 1, site 122", "note": "Its trapped form is shallow in r²SCAN.", "r²SCAN": -0.68, "HSE06": -0.93, "DD-PBE0": -0.91, "HISS": -0.8}, {"member": "cell 2, site 149", "r²SCAN": -1.32, "HSE06": -1.5, "DD-PBE0": -1.5, "HISS": -1.54, "HSE06, relaxed": -1.5}, {"member": "cell 2, site 153", "r²SCAN": -1.27, "HSE06": -1.34, "DD-PBE0": -1.34, "HISS": -1.22, "HSE06, relaxed": -1.31}, {"member": "cell 2, site 63", "r²SCAN": -1.06, "HSE06": -1.04, "DD-PBE0": -1.03, "HSE06, relaxed": -1.05}, {"member": "cell 3, site 57", "note": "Its trapped form is shallow in r²SCAN.", "r²SCAN": -1.19, "HSE06": -1.36, "DD-PBE0": -1.35, "HISS": -1.31, "HSE06, relaxed": -1.37}, {"member": "cell 3, site 63", "note": "Its trapped form is shallow in r²SCAN.", "r²SCAN": -1.94, "HSE06": -2.03, "DD-PBE0": -2.0, "HISS": -1.81, "HSE06, relaxed": -2.07}, {"member": "cell 3, site 96", "note": "Its trapped form is shallow in r²SCAN.", "r²SCAN": -1.02, "HSE06": -1.12, "DD-PBE0": -1.08, "HSE06, relaxed": -1.15}, {"member": "cell 4, site 154", "r²SCAN": -1.33, "HSE06": -1.47, "DD-PBE0": -1.46, "HISS": -1.51, "HSE06, relaxed": -1.42}, {"member": "cell 4, site 73", "r²SCAN": -2.33, "HSE06": -2.2, "DD-PBE0": -2.18, "HISS": -2.02, "HSE06, relaxed": -2.25}, {"member": "cell 4, site 80", "r²SCAN": -1.58, "HSE06": -1.63, "DD-PBE0": -1.63, "HISS": -1.56, "HSE06, relaxed": -1.63}, {"member": "cell 5, site 87", "r²SCAN": -1.55, "HSE06": -1.87, "DD-PBE0": -1.88, "HISS": -2.13}, {"member": "cell 5, site 96", "note": "Its trapped form is shallow in r²SCAN.", "r²SCAN": -0.8, "HSE06": -0.69, "DD-PBE0": -0.64, "HISS": -0.35, "HSE06, relaxed": -0.75}, {"member": "cell 6, site 104", "note": "Its trapped form is shallow in r²SCAN.", "r²SCAN": -0.78, "HSE06": -0.72, "DD-PBE0": -0.69, "HISS": -0.37, "HSE06, relaxed": -0.72}, {"member": "cell 6, site 133", "r²SCAN": -0.51, "HSE06": -0.76, "DD-PBE0": -0.75, "HISS": -0.82, "HSE06, relaxed": -0.72}]}, {"quantity": "the barrier of the lowest hop found at charge +1 (the proton moves to another O), in eV", "methods_and_checks": ["Plane-wave PAW DFT, in periodic amorphous cells of 52 to 72 metal atoms that a learned potential quenched and r²SCAN relaxed. r²SCAN found the structures, and the hybrids are single points there. DD-PBE0 has 1/ε∞ of exact exchange, and HISS is a double range-separated hybrid. \"HSE06, relaxed\" is no single point, but has each structure converged again in HSE06. At each charge DFT relaxed starting structures about the site, and for a full shell that stayed there a learned potential proposed more. The lowest form at the site was taken, which needn't be the lowest in the cell. Where hops were searched, it then settled, step by step, into any lower minimum that it reaches with its electrons kept, either over less than 0.2 eV or, if that minimum is no hop away, by a way no higher than its lowest hop. Values are for the settled form unless they say otherwise. H was searched throughout one sphere, of radius 3.5 Å about an O, so its forms lie at different places. At +1 it's a hydroxyl. At −1 it was searched as H⁻ on metal, and separately as a hydroxyl beside two electrons that metals trap within 4.2 Å of the H, and a level takes the lower of those in each method unless it says otherwise. That second search mostly began by drawing two metals together as the O between them made way, or by making room for a lone pair on any Sn, Sb or Ge. It had no learned potential, hops or settling, so how fast its form arises is unknown, and charge 0 wasn't started from it. A hop moves an O or H by over 1.5 Å to another site, or changes what an H is bonded to. It keeps any trapped electrons at every minimum and saddle on its way, and in r²SCAN has a barrier back of at least 0.15 eV. Its barrier is r²SCAN's highest saddle over the start, with no zero-point energy or correction for images. Where it has several, those within 0.1 eV of that one were tested too, and some lower ones, as where its prefactor is large. Its rate adds the waiting time over any of them that lengthens the wait by a quarter or more in some method. An untested one may still be the slowest. A rate is along that one way, and counts no time in any minimum but the start. A hop's end may fall further. A single hop may be undone, so these aren't the activation energies of diffusion. A hop is a site's lowest of its sort in r²SCAN, even where the defect would sooner ionise. A site has no value where none of that sort was converged, and may have none where its search suggests a lower one, so those that have one needn't be typical. Nor has it one in a method in which the hop is shallow, with a filled level at its start or a counted saddle over the conduction edge or within 0.3 eV of it. A random sample of defects was repeated, across some tens of amorphous oxides of In or Sn with various other cations. Against the RPA at the same structures, 227 barriers differed by 14% of their mean in r²SCAN, 8% in HSE06, 7% in DD-PBE0 and 18% in HISS (root mean squares). On average r²SCAN's were 7% lower, and HISS's 7% higher. The following tests are of the same methods in amorphous In–Ga–Zn oxides, and not in this film. Converged again in cells eight times as large, in r²SCAN at the lower cutoff, 61 barriers moved by 0.10 eV (root mean square; 12% of their mean), and most where the defect rearranges the film widely. Nine more had saddles whose filled level lay over r²SCAN's conduction edge or within 0.3 eV of it, and at least four of those ionised. Even with their electrons kept at the defect, the nine fell by 25% on average (17% in HSE06 at those structures), and two by over 75%. Nothing that this method gives for defects in this film has been checked against measurements. Against six measured amorphous oxides with Sn or Mg, HSE06's gaps were on average 31% too narrow, and HISS's and DD-PBE0's 12 and 15% off (root mean squares). What follows is of the same method in oxides of In, Ga and Zn alone. We found no measurement of single hops in a film, or of H⁻'s, so only H⁺'s long-range diffusion was tested. For H⁺ in crystalline In₂O₃, HSE06's diffusivity at 450 °C was 6 times the measured one, within our bar of 30 times, but its activation energy was 44% (0.21 eV) too high, which misses our bar of 25%. In amorphous InGaZnO₄, HSE06's diffusivity (a geometric mean of eight cells) was off from four measured ones by a factor of 12 (from the logarithms' root mean square), within the bar of 30, being about 12 times too low at 100 °C and 19 times too high at 400. Its activation energy was 54% (0.44 eV) over the slope through those four, which misses the bar of 25%, and the other methods' were 46 to 68% over. The search was widened after the first comparison, in which HSE06 had a factor of 14 and 61%. The four are from one study, by way of a later paper's figure, of films rich in H whose ratio we took to be 1:1:1, and don't lie on one line: deuterium's slope up to 200 °C is 0.89 eV, and H's from 300 °C is 1.29. In crystalline ZnO, where we set no bar as measured slopes disagree, HSE06's diffusivity at 300 °C was about 85 times two measured ones, which traps may lower. Models of films' anneals and transistors' drift that were built on like calculations have missed their tests against measurements."], "members": [{"member": "cell 1, site 103", "note": "Its own metals are Sn2.", "r²SCAN": 1.1, "HSE06": 1.12, "DD-PBE0": 1.13, "HISS": 1.22, "HSE06, relaxed": 1.12}, {"member": "cell 1, site 122", "note": "Its own metals are Sn2.", "r²SCAN": 0.85, "HSE06": 0.81, "DD-PBE0": 0.82, "HISS": 0.86}, {"member": "cell 1, site 63", "note": "Its own metals are Sn2.", "r²SCAN": 0.3, "HSE06": 0.27, "DD-PBE0": 0.28, "HISS": 0.3, "HSE06, relaxed": 0.26}, {"member": "cell 2, site 149", "note": "Its own metals are Sn3.", "r²SCAN": 0.31, "HSE06": 0.3, "DD-PBE0": 0.31, "HISS": 0.33, "HSE06, relaxed": 0.3}, {"member": "cell 2, site 153", "note": "Its own metals are Sn2.", "r²SCAN": 0.31, "HSE06": 0.38, "DD-PBE0": 0.39, "HISS": 0.53, "HSE06, relaxed": 0.38}, {"member": "cell 2, site 63", "note": "Its own metals are Sn2.", "r²SCAN": 0.7, "HSE06": 0.78, "DD-PBE0": 0.78, "HISS": 0.88, "HSE06, relaxed": 0.77}, {"member": "cell 3, site 57", "note": "Its own metals are Sn2.", "r²SCAN": 0.76, "HSE06": 0.73, "DD-PBE0": 0.73, "HISS": 0.73, "HSE06, relaxed": 0.74}, {"member": "cell 3, site 96", "note": "Its own metals are Sn2.", "r²SCAN": 0.38, "HSE06": 0.45, "DD-PBE0": 0.45, "HISS": 0.51, "HSE06, relaxed": 0.46}, {"member": "cell 4, site 154", "note": "Its own metals are Sn2.", "r²SCAN": 0.4, "HSE06": 0.37, "DD-PBE0": 0.37, "HISS": 0.24, "HSE06, relaxed": 0.37}, {"member": "cell 4, site 73", "note": "Its own metals are Sn2.", "r²SCAN": 0.34, "HSE06": 0.38, "DD-PBE0": 0.39, "HISS": 0.47, "HSE06, relaxed": 0.35}, {"member": "cell 5, site 87", "note": "Its own metals are Sn2.", "r²SCAN": 0.24, "HSE06": 0.27, "DD-PBE0": 0.27, "HISS": 0.32, "HSE06, relaxed": 0.27}, {"member": "cell 5, site 96", "note": "Its own metals are Sn2.", "r²SCAN": 0.65, "HSE06": 0.87, "DD-PBE0": 0.89, "HISS": 1.17, "HSE06, relaxed": 0.87}, {"member": "cell 6, site 104", "note": "Its own metals are Sn2.", "r²SCAN": 0.39, "HSE06": 0.47, "DD-PBE0": 0.49, "HISS": 0.65, "HSE06, relaxed": 0.53}, {"member": "cell 6, site 119", "note": "Its own metals are Sn3.", "r²SCAN": 1.0, "HSE06": 1.01, "DD-PBE0": 1.01, "HISS": 1.06}, {"member": "cell 6, site 133", "note": "Its own metals are Sn3.", "r²SCAN": 0.6, "HSE06": 0.63, "DD-PBE0": 0.64, "HISS": 0.7, "HSE06, relaxed": 0.63}], "agreement": {"margin": 0.05, "all methods": {"on_each_member's_sign": {"agree": 15, "disagree": 0}, "on_each_pair's_order": {"agree": 76, "disagree": 9, "too_close_to_tell": 20}}, "HSE06 against r²SCAN": {"on_each_member's_sign": {"agree": 15, "disagree": 0}, "on_each_pair's_order": {"agree": 84, "disagree": 2, "too_close_to_tell": 19}, "mean_difference": 0.034, "mean_absolute_difference_as_percent_of_the_mean_size": 9.5, "mean_absolute_difference_in_changes_between_members_as_percent_of_their_mean_size": 22.6}, "DD-PBE0 against r²SCAN": {"on_each_member's_sign": {"agree": 15, "disagree": 0}, "on_each_pair's_order": {"agree": 84, "disagree": 2, "too_close_to_tell": 19}, "mean_difference": 0.0413, "mean_absolute_difference_as_percent_of_the_mean_size": 10.1, "mean_absolute_difference_in_changes_between_members_as_percent_of_their_mean_size": 23.7}, "HISS against r²SCAN": {"on_each_member's_sign": {"agree": 15, "disagree": 0}, "on_each_pair's_order": {"agree": 76, "disagree": 9, "too_close_to_tell": 20}, "mean_difference": 0.109, "mean_absolute_difference_as_percent_of_the_mean_size": 24.2, "mean_absolute_difference_in_changes_between_members_as_percent_of_their_mean_size": 53.1}, "HSE06, relaxed against r²SCAN": {"on_each_member's_sign": {"agree": 13, "disagree": 0}, "on_each_pair's_order": {"agree": 59, "disagree": 1, "too_close_to_tell": 18}, "mean_difference": 0.0438, "mean_absolute_difference_as_percent_of_the_mean_size": 11.9, "mean_absolute_difference_in_changes_between_members_as_percent_of_their_mean_size": 30.1}}}, {"quantity": "the barrier of the lowest hop found at charge −1 (from H on metal to a hydroxyl), in eV", "methods_and_checks": ["Plane-wave PAW DFT, in periodic amorphous cells of 52 to 72 metal atoms that a learned potential quenched and r²SCAN relaxed. r²SCAN found the structures, and the hybrids are single points there. DD-PBE0 has 1/ε∞ of exact exchange, and HISS is a double range-separated hybrid. \"HSE06, relaxed\" is no single point, but has each structure converged again in HSE06. At each charge DFT relaxed starting structures about the site, and for a full shell that stayed there a learned potential proposed more. The lowest form at the site was taken, which needn't be the lowest in the cell. Where hops were searched, it then settled, step by step, into any lower minimum that it reaches with its electrons kept, either over less than 0.2 eV or, if that minimum is no hop away, by a way no higher than its lowest hop. Values are for the settled form unless they say otherwise. H was searched throughout one sphere, of radius 3.5 Å about an O, so its forms lie at different places. At +1 it's a hydroxyl. At −1 it was searched as H⁻ on metal, and separately as a hydroxyl beside two electrons that metals trap within 4.2 Å of the H, and a level takes the lower of those in each method unless it says otherwise. That second search mostly began by drawing two metals together as the O between them made way, or by making room for a lone pair on any Sn, Sb or Ge. It had no learned potential, hops or settling, so how fast its form arises is unknown, and charge 0 wasn't started from it. A hop moves an O or H by over 1.5 Å to another site, or changes what an H is bonded to. It keeps any trapped electrons at every minimum and saddle on its way, and in r²SCAN has a barrier back of at least 0.15 eV. Its barrier is r²SCAN's highest saddle over the start, with no zero-point energy or correction for images. Where it has several, those within 0.1 eV of that one were tested too, and some lower ones, as where its prefactor is large. Its rate adds the waiting time over any of them that lengthens the wait by a quarter or more in some method. An untested one may still be the slowest. A rate is along that one way, and counts no time in any minimum but the start. A hop's end may fall further. A single hop may be undone, so these aren't the activation energies of diffusion. A hop is a site's lowest of its sort in r²SCAN, even where the defect would sooner ionise. A site has no value where none of that sort was converged, and may have none where its search suggests a lower one, so those that have one needn't be typical. Nor has it one in a method in which the hop is shallow, with a filled level at its start or a counted saddle over the conduction edge or within 0.3 eV of it. A random sample of defects was repeated, across some tens of amorphous oxides of In or Sn with various other cations. Against the RPA at the same structures, 227 barriers differed by 14% of their mean in r²SCAN, 8% in HSE06, 7% in DD-PBE0 and 18% in HISS (root mean squares). On average r²SCAN's were 7% lower, and HISS's 7% higher. The following tests are of the same methods in amorphous In–Ga–Zn oxides, and not in this film. Converged again in cells eight times as large, in r²SCAN at the lower cutoff, 61 barriers moved by 0.10 eV (root mean square; 12% of their mean), and most where the defect rearranges the film widely. Nine more had saddles whose filled level lay over r²SCAN's conduction edge or within 0.3 eV of it, and at least four of those ionised. Even with their electrons kept at the defect, the nine fell by 25% on average (17% in HSE06 at those structures), and two by over 75%. Nothing that this method gives for defects in this film has been checked against measurements. Against six measured amorphous oxides with Sn or Mg, HSE06's gaps were on average 31% too narrow, and HISS's and DD-PBE0's 12 and 15% off (root mean squares). What follows is of the same method in oxides of In, Ga and Zn alone. We found no measurement of single hops in a film, or of H⁻'s, so only H⁺'s long-range diffusion was tested. For H⁺ in crystalline In₂O₃, HSE06's diffusivity at 450 °C was 6 times the measured one, within our bar of 30 times, but its activation energy was 44% (0.21 eV) too high, which misses our bar of 25%. In amorphous InGaZnO₄, HSE06's diffusivity (a geometric mean of eight cells) was off from four measured ones by a factor of 12 (from the logarithms' root mean square), within the bar of 30, being about 12 times too low at 100 °C and 19 times too high at 400. Its activation energy was 54% (0.44 eV) over the slope through those four, which misses the bar of 25%, and the other methods' were 46 to 68% over. The search was widened after the first comparison, in which HSE06 had a factor of 14 and 61%. The four are from one study, by way of a later paper's figure, of films rich in H whose ratio we took to be 1:1:1, and don't lie on one line: deuterium's slope up to 200 °C is 0.89 eV, and H's from 300 °C is 1.29. In crystalline ZnO, where we set no bar as measured slopes disagree, HSE06's diffusivity at 300 °C was about 85 times two measured ones, which traps may lower. Models of films' anneals and transistors' drift that were built on like calculations have missed their tests against measurements."], "members": [{"member": "cell 1, site 103", "note": "Its own metals are Sn.", "r²SCAN": 0.46, "HSE06": 0.42, "DD-PBE0": 0.42, "HISS": 0.42, "HSE06, relaxed": 0.37}, {"member": "cell 1, site 122", "note": "Its own metals are Sn. In r²SCAN it would probably ionise first.", "HSE06": 1.28, "DD-PBE0": 1.3, "HISS": 1.38, "HSE06, relaxed": 1.29}, {"member": "cell 5, site 87", "note": "Its own metals are Sn.", "r²SCAN": 0.27, "HSE06": 0.36, "DD-PBE0": 0.38, "HISS": 0.57, "HSE06, relaxed": 0.38}, {"member": "cell 6, site 133", "note": "Its own metals are Sn.", "r²SCAN": 0.89, "HSE06": 0.85, "DD-PBE0": 0.87, "HISS": 0.96, "HSE06, relaxed": 0.86}], "agreement": {"margin": 0.05, "all methods": {"on_each_member's_sign": {"agree": 4, "disagree": 0}, "on_each_pair's_order": {"agree": 5, "disagree": 1}}, "DD-PBE0 against HSE06": {"on_each_member's_sign": {"agree": 4, "disagree": 0}, "on_each_pair's_order": {"agree": 5, "disagree": 0, "too_close_to_tell": 1}, "mean_difference": 0.015, "mean_absolute_difference_as_percent_of_the_mean_size": 2.1, "mean_absolute_difference_in_changes_between_members_as_percent_of_their_mean_size": 1.9}, "HISS against HSE06": {"on_each_member's_sign": {"agree": 4, "disagree": 0}, "on_each_pair's_order": {"agree": 5, "disagree": 1}, "mean_difference": 0.105, "mean_absolute_difference_as_percent_of_the_mean_size": 14.4, "mean_absolute_difference_in_changes_between_members_as_percent_of_their_mean_size": 20.1}, "HSE06, relaxed against HSE06": {"on_each_member's_sign": {"agree": 4, "disagree": 0}, "on_each_pair's_order": {"agree": 5, "disagree": 0, "too_close_to_tell": 1}, "mean_difference": -0.0025, "mean_absolute_difference_as_percent_of_the_mean_size": 3.1, "mean_absolute_difference_in_changes_between_members_as_percent_of_their_mean_size": 6.6}, "r²SCAN against HSE06": {"on_each_member's_sign": {"agree": 3, "disagree": 0}, "on_each_pair's_order": {"agree": 3, "disagree": 0}, "mean_difference": -0.00333, "mean_absolute_difference_as_percent_of_the_mean_size": 10.4, "mean_absolute_difference_in_changes_between_members_as_percent_of_their_mean_size": 26.5}}}, {"quantity": "the barrier of the lowest hop found at charge −1 (H moves among the metals), in eV", "methods_and_checks": ["Plane-wave PAW DFT, in periodic amorphous cells of 52 to 72 metal atoms that a learned potential quenched and r²SCAN relaxed. r²SCAN found the structures, and the hybrids are single points there. DD-PBE0 has 1/ε∞ of exact exchange, and HISS is a double range-separated hybrid. \"HSE06, relaxed\" is no single point, but has each structure converged again in HSE06. At each charge DFT relaxed starting structures about the site, and for a full shell that stayed there a learned potential proposed more. The lowest form at the site was taken, which needn't be the lowest in the cell. Where hops were searched, it then settled, step by step, into any lower minimum that it reaches with its electrons kept, either over less than 0.2 eV or, if that minimum is no hop away, by a way no higher than its lowest hop. Values are for the settled form unless they say otherwise. H was searched throughout one sphere, of radius 3.5 Å about an O, so its forms lie at different places. At +1 it's a hydroxyl. At −1 it was searched as H⁻ on metal, and separately as a hydroxyl beside two electrons that metals trap within 4.2 Å of the H, and a level takes the lower of those in each method unless it says otherwise. That second search mostly began by drawing two metals together as the O between them made way, or by making room for a lone pair on any Sn, Sb or Ge. It had no learned potential, hops or settling, so how fast its form arises is unknown, and charge 0 wasn't started from it. A hop moves an O or H by over 1.5 Å to another site, or changes what an H is bonded to. It keeps any trapped electrons at every minimum and saddle on its way, and in r²SCAN has a barrier back of at least 0.15 eV. Its barrier is r²SCAN's highest saddle over the start, with no zero-point energy or correction for images. Where it has several, those within 0.1 eV of that one were tested too, and some lower ones, as where its prefactor is large. Its rate adds the waiting time over any of them that lengthens the wait by a quarter or more in some method. An untested one may still be the slowest. A rate is along that one way, and counts no time in any minimum but the start. A hop's end may fall further. A single hop may be undone, so these aren't the activation energies of diffusion. A hop is a site's lowest of its sort in r²SCAN, even where the defect would sooner ionise. A site has no value where none of that sort was converged, and may have none where its search suggests a lower one, so those that have one needn't be typical. Nor has it one in a method in which the hop is shallow, with a filled level at its start or a counted saddle over the conduction edge or within 0.3 eV of it. A random sample of defects was repeated, across some tens of amorphous oxides of In or Sn with various other cations. Against the RPA at the same structures, 227 barriers differed by 14% of their mean in r²SCAN, 8% in HSE06, 7% in DD-PBE0 and 18% in HISS (root mean squares). On average r²SCAN's were 7% lower, and HISS's 7% higher. The following tests are of the same methods in amorphous In–Ga–Zn oxides, and not in this film. Converged again in cells eight times as large, in r²SCAN at the lower cutoff, 61 barriers moved by 0.10 eV (root mean square; 12% of their mean), and most where the defect rearranges the film widely. Nine more had saddles whose filled level lay over r²SCAN's conduction edge or within 0.3 eV of it, and at least four of those ionised. Even with their electrons kept at the defect, the nine fell by 25% on average (17% in HSE06 at those structures), and two by over 75%. Nothing that this method gives for defects in this film has been checked against measurements. Against six measured amorphous oxides with Sn or Mg, HSE06's gaps were on average 31% too narrow, and HISS's and DD-PBE0's 12 and 15% off (root mean squares). What follows is of the same method in oxides of In, Ga and Zn alone. We found no measurement of single hops in a film, or of H⁻'s, so only H⁺'s long-range diffusion was tested. For H⁺ in crystalline In₂O₃, HSE06's diffusivity at 450 °C was 6 times the measured one, within our bar of 30 times, but its activation energy was 44% (0.21 eV) too high, which misses our bar of 25%. In amorphous InGaZnO₄, HSE06's diffusivity (a geometric mean of eight cells) was off from four measured ones by a factor of 12 (from the logarithms' root mean square), within the bar of 30, being about 12 times too low at 100 °C and 19 times too high at 400. Its activation energy was 54% (0.44 eV) over the slope through those four, which misses the bar of 25%, and the other methods' were 46 to 68% over. The search was widened after the first comparison, in which HSE06 had a factor of 14 and 61%. The four are from one study, by way of a later paper's figure, of films rich in H whose ratio we took to be 1:1:1, and don't lie on one line: deuterium's slope up to 200 °C is 0.89 eV, and H's from 300 °C is 1.29. In crystalline ZnO, where we set no bar as measured slopes disagree, HSE06's diffusivity at 300 °C was about 85 times two measured ones, which traps may lower. Models of films' anneals and transistors' drift that were built on like calculations have missed their tests against measurements."], "members": [{"member": "cell 1, site 103", "note": "Its own metals are Sn.", "r²SCAN": 0.73, "HSE06": 0.76, "DD-PBE0": 0.77, "HISS": 0.9, "HSE06, relaxed": 0.76}, {"member": "cell 2, site 149", "note": "Its own metals are Sn. In r²SCAN it would probably ionise first.", "r²SCAN": 0.69, "HSE06": 0.79, "DD-PBE0": 0.81, "HISS": 1.0, "HSE06, relaxed": 0.79}, {"member": "cell 2, site 63", "note": "Its own metals are Sn.", "r²SCAN": 0.2, "HSE06": 0.25, "DD-PBE0": 0.25, "HISS": 0.31, "HSE06, relaxed": 0.24}, {"member": "cell 3, site 96", "note": "Its own metals are Sn. In r²SCAN it would probably ionise first.", "HSE06": 1.9, "DD-PBE0": 1.91, "HISS": 2.01, "HSE06, relaxed": 1.86}, {"member": "cell 4, site 154", "note": "Its own metals are Sn.", "r²SCAN": 0.51, "HSE06": 0.55, "DD-PBE0": 0.55, "HISS": 0.58, "HSE06, relaxed": 0.56}, {"member": "cell 5, site 96", "note": "Its own metals are Sn. In r²SCAN it would probably ionise first.", "r²SCAN": 0.33, "HSE06": 0.27, "DD-PBE0": 0.27, "HISS": 0.24, "HSE06, relaxed": 0.28}, {"member": "cell 6, site 104", "note": "Its own metals are Sn2. In r²SCAN it would probably ionise first.", "r²SCAN": 2.3, "HSE06": 2.22, "DD-PBE0": 2.22, "HISS": 2.31, "HSE06, relaxed": 2.22}], "agreement": {"margin": 0.05, "all methods": {"on_each_member's_sign": {"agree": 7, "disagree": 0}, "on_each_pair's_order": {"agree": 19, "disagree": 1, "too_close_to_tell": 1}}, "DD-PBE0 against HSE06": {"on_each_member's_sign": {"agree": 7, "disagree": 0}, "on_each_pair's_order": {"agree": 19, "disagree": 0, "too_close_to_tell": 2}, "mean_difference": 0.00571, "mean_absolute_difference_as_percent_of_the_mean_size": 0.6, "mean_absolute_difference_in_changes_between_members_as_percent_of_their_mean_size": 1.0}, "HISS against HSE06": {"on_each_member's_sign": {"agree": 7, "disagree": 0}, "on_each_pair's_order": {"agree": 19, "disagree": 0, "too_close_to_tell": 2}, "mean_difference": 0.0871, "mean_absolute_difference_as_percent_of_the_mean_size": 9.9, "mean_absolute_difference_in_changes_between_members_as_percent_of_their_mean_size": 10.5}, "HSE06, relaxed against HSE06": {"on_each_member's_sign": {"agree": 7, "disagree": 0}, "on_each_pair's_order": {"agree": 19, "disagree": 0, "too_close_to_tell": 2}, "mean_difference": -0.00429, "mean_absolute_difference_as_percent_of_the_mean_size": 1.0, "mean_absolute_difference_in_changes_between_members_as_percent_of_their_mean_size": 2.0}, "r²SCAN against HSE06": {"on_each_member's_sign": {"agree": 6, "disagree": 0}, "on_each_pair's_order": {"agree": 13, "disagree": 0, "too_close_to_tell": 2}, "mean_difference": -0.0133, "mean_absolute_difference_as_percent_of_the_mean_size": 7.4, "mean_absolute_difference_in_changes_between_members_as_percent_of_their_mean_size": 10.7}}}, {"quantity": "the barrier of the lowest hop found at charge −1 (from a hydroxyl to H on metal), in eV", "methods_and_checks": ["Plane-wave PAW DFT, in periodic amorphous cells of 52 to 72 metal atoms that a learned potential quenched and r²SCAN relaxed. r²SCAN found the structures, and the hybrids are single points there. DD-PBE0 has 1/ε∞ of exact exchange, and HISS is a double range-separated hybrid. \"HSE06, relaxed\" is no single point, but has each structure converged again in HSE06. At each charge DFT relaxed starting structures about the site, and for a full shell that stayed there a learned potential proposed more. The lowest form at the site was taken, which needn't be the lowest in the cell. Where hops were searched, it then settled, step by step, into any lower minimum that it reaches with its electrons kept, either over less than 0.2 eV or, if that minimum is no hop away, by a way no higher than its lowest hop. Values are for the settled form unless they say otherwise. H was searched throughout one sphere, of radius 3.5 Å about an O, so its forms lie at different places. At +1 it's a hydroxyl. At −1 it was searched as H⁻ on metal, and separately as a hydroxyl beside two electrons that metals trap within 4.2 Å of the H, and a level takes the lower of those in each method unless it says otherwise. That second search mostly began by drawing two metals together as the O between them made way, or by making room for a lone pair on any Sn, Sb or Ge. It had no learned potential, hops or settling, so how fast its form arises is unknown, and charge 0 wasn't started from it. A hop moves an O or H by over 1.5 Å to another site, or changes what an H is bonded to. It keeps any trapped electrons at every minimum and saddle on its way, and in r²SCAN has a barrier back of at least 0.15 eV. Its barrier is r²SCAN's highest saddle over the start, with no zero-point energy or correction for images. Where it has several, those within 0.1 eV of that one were tested too, and some lower ones, as where its prefactor is large. Its rate adds the waiting time over any of them that lengthens the wait by a quarter or more in some method. An untested one may still be the slowest. A rate is along that one way, and counts no time in any minimum but the start. A hop's end may fall further. A single hop may be undone, so these aren't the activation energies of diffusion. A hop is a site's lowest of its sort in r²SCAN, even where the defect would sooner ionise. A site has no value where none of that sort was converged, and may have none where its search suggests a lower one, so those that have one needn't be typical. Nor has it one in a method in which the hop is shallow, with a filled level at its start or a counted saddle over the conduction edge or within 0.3 eV of it. A random sample of defects was repeated, across some tens of amorphous oxides of In or Sn with various other cations. Against the RPA at the same structures, 227 barriers differed by 14% of their mean in r²SCAN, 8% in HSE06, 7% in DD-PBE0 and 18% in HISS (root mean squares). On average r²SCAN's were 7% lower, and HISS's 7% higher. The following tests are of the same methods in amorphous In–Ga–Zn oxides, and not in this film. Converged again in cells eight times as large, in r²SCAN at the lower cutoff, 61 barriers moved by 0.10 eV (root mean square; 12% of their mean), and most where the defect rearranges the film widely. Nine more had saddles whose filled level lay over r²SCAN's conduction edge or within 0.3 eV of it, and at least four of those ionised. Even with their electrons kept at the defect, the nine fell by 25% on average (17% in HSE06 at those structures), and two by over 75%. Nothing that this method gives for defects in this film has been checked against measurements. Against six measured amorphous oxides with Sn or Mg, HSE06's gaps were on average 31% too narrow, and HISS's and DD-PBE0's 12 and 15% off (root mean squares). What follows is of the same method in oxides of In, Ga and Zn alone. We found no measurement of single hops in a film, or of H⁻'s, so only H⁺'s long-range diffusion was tested. For H⁺ in crystalline In₂O₃, HSE06's diffusivity at 450 °C was 6 times the measured one, within our bar of 30 times, but its activation energy was 44% (0.21 eV) too high, which misses our bar of 25%. In amorphous InGaZnO₄, HSE06's diffusivity (a geometric mean of eight cells) was off from four measured ones by a factor of 12 (from the logarithms' root mean square), within the bar of 30, being about 12 times too low at 100 °C and 19 times too high at 400. Its activation energy was 54% (0.44 eV) over the slope through those four, which misses the bar of 25%, and the other methods' were 46 to 68% over. The search was widened after the first comparison, in which HSE06 had a factor of 14 and 61%. The four are from one study, by way of a later paper's figure, of films rich in H whose ratio we took to be 1:1:1, and don't lie on one line: deuterium's slope up to 200 °C is 0.89 eV, and H's from 300 °C is 1.29. In crystalline ZnO, where we set no bar as measured slopes disagree, HSE06's diffusivity at 300 °C was about 85 times two measured ones, which traps may lower. Models of films' anneals and transistors' drift that were built on like calculations have missed their tests against measurements."], "members": [{"member": "cell 5, site 112", "note": "Its own metals are Sn2. In r²SCAN it would probably ionise first.", "DD-PBE0": 1.17, "HISS": 1.02, "HSE06, relaxed": 1.22}, {"member": "cell 6, site 119", "note": "Its own metals are Sn. In r²SCAN it would probably ionise first.", "HSE06": 0.96, "DD-PBE0": 0.96, "HISS": 1.07, "HSE06, relaxed": 0.99}], "agreement": {"margin": 0.05, "all methods": {"on_each_member's_sign": {"agree": 2, "disagree": 0}, "on_each_pair's_order": {"agree": 0, "disagree": 0, "too_close_to_tell": 1}}, "HISS against DD-PBE0": {"on_each_member's_sign": {"agree": 2, "disagree": 0}, "on_each_pair's_order": {"agree": 0, "disagree": 0, "too_close_to_tell": 1}, "mean_difference": -0.02, "mean_absolute_difference_as_percent_of_the_mean_size": 12.2, "mean_absolute_difference_in_changes_between_members_as_percent_of_their_mean_size": 123.8}, "HSE06, relaxed against DD-PBE0": {"on_each_member's_sign": {"agree": 2, "disagree": 0}, "on_each_pair's_order": {"agree": 1, "disagree": 0}, "mean_difference": 0.04, "mean_absolute_difference_as_percent_of_the_mean_size": 3.8, "mean_absolute_difference_in_changes_between_members_as_percent_of_their_mean_size": 9.5}}}]}